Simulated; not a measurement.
{"material": "amorphous Zn₄₂Sn₂₇Ge₁₈Al₁₃ oxide", "nominal_atomic_percent": {"Al": 5.17, "Ge": 7.16, "O": 60.24, "Sn": 10.74, "Zn": 16.7}, "how_its_cells_were_made": "The learned potential PET-MAD-S 1.6 cooled 6 melts of about 101 atoms (starting temperature 2900 to 3800 K) at 64 to 84 K/ps, with its pressure corrected to DFT's, to 45% of their starting temperature, and then to 300 K in a few ps. VASP, in r²SCAN+rVV10 without spin, then relaxed each glass's atoms and volume at 0 K. Springs kept the hot anions from pairing. So fast a quench leaves more disorder than a real glass has, and the composition may really crystallise or unmix.", "cell": "Number 6 of 6. One cell's values scatter about the glass's.", "atoms_in_the_cell": {"Al": 6, "Ge": 7, "O": 59, "Sn": 10, "Zn": 16}, "structure": {"method": "A learned potential's quench, last relaxed in r²SCAN+rVV10 by our DFT code.", "cubic_cell_side_angstrom": 10.474, "positions_angstrom": {"Al": [[7.6, 9.82, 2.17], [9.72, 0.58, 8.54], [0.34, 7.98, 9.48], [5.37, 2.46, 5.0], [2.28, 0.39, 7.8], [10.22, 9.93, 0.72]], "Ge": [[3.95, 0.0, 5.26], [8.2, 3.41, 5.37], [2.48, 8.24, 1.53], [1.82, 6.42, 6.94], [7.77, 2.56, 2.61], [8.01, 6.65, 10.31], [3.17, 1.36, 10.35]], "O": [[0.6, 0.59, 1.87], [3.49, 1.2, 1.59], [7.24, 8.08, 9.65], [9.77, 6.77, 10.19], [1.91, 4.95, 9.8], [4.06, 8.95, 1.31], [1.59, 2.2, 10.1], [10.39, 5.92, 2.45], [1.5, 7.46, 8.32], [9.33, 1.05, 10.45], [4.49, 1.45, 6.33], [6.9, 9.48, 5.74], [4.32, 3.2, 3.69], [9.97, 3.89, 10.23], [1.12, 8.7, 0.49], [8.34, 0.12, 7.52], [4.35, 7.54, 9.33], [2.82, 10.42, 9.39], [9.12, 9.05, 1.81], [1.86, 8.51, 3.14], [4.38, 8.83, 4.66], [5.25, 6.32, 3.86], [6.92, 2.76, 1.15], [7.6, 6.43, 1.52], [9.44, 3.06, 2.54], [6.97, 2.04, 5.83], [0.53, 7.02, 5.84], [4.54, 2.07, 9.55], [9.84, 9.81, 4.86], [2.16, 2.19, 7.51], [4.95, 4.96, 0.82], [7.36, 5.28, 9.4], [9.57, 4.62, 4.96], [9.96, 5.05, 7.84], [6.55, 8.77, 3.0], [2.31, 5.65, 4.19], [9.4, 2.08, 5.36], [0.59, 0.13, 7.32], [3.36, 6.94, 6.35], [6.13, 7.27, 6.78], [7.85, 0.84, 3.2], [3.12, 9.77, 6.72], [2.41, 0.56, 4.4], [5.65, 9.82, 8.36], [1.48, 2.97, 4.59], [7.71, 4.56, 6.7], [9.9, 2.37, 8.09], [7.12, 3.57, 3.91], [9.0, 7.82, 7.36], [4.57, 4.68, 8.58], [5.08, 0.81, 4.05], [7.03, 2.51, 8.89], [9.97, 9.49, 9.41], [2.58, 6.55, 1.15], [5.03, 4.03, 5.98], [1.96, 4.68, 7.07], [8.15, 7.0, 4.64], [1.55, 3.48, 2.06], [6.5, 10.31, 0.87]], "Sn": [[8.22, 0.44, 5.37], [1.01, 3.66, 8.59], [0.1, 2.4, 1.03], [3.69, 5.84, 10.04], [7.27, 8.81, 7.72], [2.73, 2.19, 3.17], [0.71, 4.59, 3.67], [9.15, 6.16, 6.23], [6.24, 7.84, 4.73], [8.53, 3.84, 8.65]], "Zn": [[8.95, 7.16, 2.8], [4.15, 8.3, 7.58], [3.66, 3.47, 7.24], [10.47, 8.9, 6.45], [0.77, 1.87, 5.99], [0.76, 10.06, 3.56], [5.7, 3.63, 10.1], [4.03, 4.94, 4.53], [7.28, 1.27, 10.39], [4.96, 10.15, 2.49], [5.74, 5.42, 7.21], [0.67, 5.59, 0.72], [5.64, 1.27, 7.96], [5.88, 5.84, 2.17], [5.38, 8.97, 10.23], [2.92, 7.48, 4.43]]}}, "density": {"method": "The volume that VASP's r²SCAN+rVV10 gave after the learned potential's quench.", "known_error": "It was 4% from the measured density (root mean square) in 45 oxide glasses and dense films.", "g_per_cm3": 5.56}, "thermal_conductivity": {"method": "Calculated by the harmonic theory of Allen and Feldman, in r²SCAN+rVV10 without spin, by our plane-wave PAW DFT code. That relaxed the cell's atoms again at its volume, to 0.003 eV/Å, and found its force constants by perturbation theory, at 500 eV and Γ. They were interpolated to 4×4×4 wavevectors, with the long-ranged forces of the Born charges. A mode's diffusivity sums its couplings to the others by the heat flux, and we gave that sum's delta function a Gaussian's standard deviation of 1.1 meV, which is four spacings of the lower half of the modes. The modes have Bose–Einstein statistics, and the structure is frozen at every temperature. Anharmonicity, the long free paths of sound waves, any electrons' heat and a film's interfaces are left out.", "known_error": "It usually reads low, and it failed its check on films. For about 55 bulk oxide glasses at room temperature, it gave a median 0.8 of the measured value, and 0.65 to 1.1 for eight in ten. About a quarter of those were measured as diffusivities, which we multiplied by our own heat capacities. For 19 oxide and nitride films the median was 0.8 too, but that range was 0.5 to 1.6, and it predicted the changes between one laboratory's films no better than assuming none. In–Zn and In–Ga–Zn oxides read 0.45 to 0.75, and no oxide of Hf or Zr could be checked. Other temperatures are nearly unchecked, and the cold values can be much lower still, as Si₃N₄'s was at 100 K.", "at_300_k_w_per_m_k": 0.835, "along_x_y_and_z_at_300_k_w_per_m_k": [0.8, 0.852, 0.855], "by_temperature_w_per_m_k": {"100 K": 0.46, "150 K": 0.612, "200 K": 0.714, "250 K": 0.785, "300 K": 0.835, "400 K": 0.898, "500 K": 0.932, "600 K": 0.953}}, "dielectric_response": {"method": "Perturbation theory in r²SCAN+rVV10 by our DFT code, on a shifted 2×2×2 mesh, with the ions' part from the harmonic modes at Γ. One soft mode can dominate that part in a cell.", "known_error": "These weren't themselves checked against measurements. In 356 oxide cells both constants were a median 2% above those of a method in VASP, whose static constant erred by about 25% against measured oxides. That one was 1.6 to 1.8 times too high for five of nine films with much La or Zr, and only 0.4 to 0.6 of the four highest measured constants, those of Nb₂O₅, SrTa₂O₆, LaLuO₃ and a bismuth borate.", "electronic_dielectric_constant": 3.78, "static_dielectric_constant": 13.8, "mean_born_charges_e": {"Al": 2.86, "Ge": 3.4, "O": -1.98, "Sn": 3.97, "Zn": 2.25}}, "run_times": ["r²SCAN+rVV10 relaxation, perturbation theory with a field and Allen–Feldman sums in our DFT code (98 atoms): 576 s on 16 vCPUs (AMD EPYC)."]}